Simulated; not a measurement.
{"formula": "Nb2Br8Cl", "space_group": "P-1", "property": "refractive index and optical absorption", "method": {"name": "r²SCAN+rVV10 by independent particles, moved to HSE06's gap, without excitons, local fields, phonons or spin–orbit coupling", "program": "dft", "known_error": "We have no test on magnets, and in our tests on 54 other crystals with direct gaps over 1.2 eV, it missed the refractive index measured below the gap by 3% on average."}, "notes": ["The onsets share the error of HSE06's gap. In our one test on a magnet of a 4d or 5d metal HSE06's gap was about 2 eV wider than the measured one, and in 44 magnetic insulators of 3d metals it missed by 0.7 eV on average.", "The remaining notes are on the crystal's structure and ground state.", "Without a U, the gap in r²SCAN+rVV10 of a compound with moments on an open d shell can be several times too narrow.", "r²SCAN+rVV10 can choose the wrong magnetic order, or give one to a crystal that really has none."], "caution": "Some of these results are doubtful; see the notes after them.", "structure": {"cell": {"a": 6.611, "b": 7.423, "c": 7.949, "alpha": 76.69, "beta": 77.83, "gamma": 74.02}, "sites": [["Nb", "2i", 0.1179, 0.8796, 0.2884], ["Br", "2i", 0.1838, 0.2739, 0.6271], ["Br", "2i", 0.1965, 0.8037, 0.6015], ["Br", "2i", 0.3408, 0.1134, 0.1967], ["Br", "2i", 0.3883, 0.6056, 0.2056], ["Cl", "1a", 0, 0, 0]], "relaxed_in": "r²SCAN+rVV10", "starting_structure": "a calculated one from the Alexandria database"}, "values": {"refractive_index_at_long_wavelengths": 2.88, "electronic_permittivity": 8.81, "refractive_index_at_589_nm": 2.4, "refractive_index_at_589_nm_by_polarisation": {"at 40° from c": 1.89, "at 47° from b": 2.43, "at 34° from a": 2.89}, "birefringence_at_long_wavelengths": 1.59, "birefringence_at_589_nm": 1.003, "abbe_number": null, "onset_of_direct_absorption_at_1_per_μm_eV": 0.71, "onset_above_band_gap_eV": 0.04, "onset_of_direct_absorption_at_10_per_μm_eV": 0.72, "direct_absorption_at_589_nm_per_μm": 0.034, "efficiency_of_an_ideal_solar_cell_0.5_μm_thick_by_direct_absorption_percent": 16.0}, "ground_state": {"method": "r²SCAN+rVV10", "program": "dft", "energy_above_hull_meV_per_atom": 73, "magnetic_order": "antiferromagnetic"}, "notes_on_the_results": {"notes": ["Every transition is moved up by 0.38 eV, which makes the least direct gap 0.71 eV, as in HSE06. The band gap in HSE06 is 0.67 eV, and without phonons nothing is absorbed between the two. The spectrum's run in the DFT code moved the transitions up by 0.19 eV, and our own script moved them from there to HSE06's direct gap, keeping their dipoles and finding the change in ε₁ by the Kramers–Kronig relation.", "The transition across r²SCAN+rVV10's least direct gap is weak: its Kane energy 2|p|²/m is 0.32 eV, as a mean over polarisations. The first transition at that point whose mean Kane energy is 1 eV or more lies 2.37 eV higher. But absorption is strong just above that gap, so the transition across the least direct gap doesn't describe the edge.", "Some polarisation reaches 1 per μm at 0.71 eV, and at 1.40 eV all of them do, a spread of 0.68 eV. The first polarisation lies at 38° from c and the last at 40° from b, 78° apart. In between, the strongest absorption falls back to 0.37 per μm, at 1.26 eV.", "Up to 8 eV, the mean ε₂, smoothed by 0.1 eV, has 5 peaks, of which the lowest in energy and the most prominent are 14 at 0.8 eV, 7.9 at 3.2 eV, 4.2 at 6.1 eV and 3.2 at 7.3 eV.", "Light of 589 nm lies above the direct gap, so the index there is the real part of a complex one, which we haven't tested and which can change fast with the wavelength. The mean index rises by 0.7070 from 656 to 486 nm, for an Abbe number of 2.0, which doesn't count, since the crystal absorbs at or near those wavelengths.", "The mean indices, the absorption, its onsets and the efficiency are from n and k averaged over the three principal polarisations, whose permittivities are the eigenvalues of the complex tensor. The electronic permittivity is the mean of those eigenvalues in the static limit, and so needn't be the mean index squared. At 589 nm the three polarisations have indices of 1.89, 2.43 and 2.89, and coefficients 4πk/λ of 0.06, 0.04 and 0.01 per μm. The onsets that are given for single polarisations are for linear ones, which needn't be these. Where the polarisations differ much, a real film or powder can be far from their mean, depending on its grains' size and orientation.", "Sunlight (AM1.5G) offers 61.1 mA/cm² above the band gap of 0.67 eV, of which a film 500 nm thick on a mirror, with no reflection at its front, absorbs 44.5. With only the radiative loss of a perfect absorber with that gap, a film's efficiency would be 16.0%. That is as uncertain as the absorption near the edge.", "Part of the solar current comes from photon energies at which a polarisation has a negative ε₁, and a flat face would reflect over 90% of its light. Leaving those k out would lower the efficiency from 16.0 to 13.3%.", "The shift exceeds the gap that it corrects, so the strength of the absorption near the edge is uncertain. Where that absorption is strong, the index is uncertain too, even at long wavelengths. In a magnet one shift for all transitions is crude, and those within an ion's own shell, which colour many such crystals, are missing. Local fields would lower the index and the absorption most for light polarised perpendicular to its chains.", "The HSE06 gap to which the spectrum is moved is itself unsure. Another state of the electrons lies only 0.8 meV per atom above the one that is taken, and has a gap of about 0.5 eV, so the shift hangs on a very small difference in energy.", "The remaining notes are on the crystal's structure and ground state.", "The crystal's relaxation began in space group C2/m with 11 atoms in the primitive cell, and didn't keep that symmetry."]}, "run_times": {"this_property": ["HSE06 single point with band energies, 2 runs (22 atoms, 12 k-points, bands at 8 k-points, spin-polarised): 48 to 65 s each on 32 vCPUs.", "PBEsol+U single point, 2 runs (22 atoms, 4 k-points, spin-polarised): 12 s each on 4 vCPUs (Intel Xeon).", "PBEsol+U search for the lowest filling of the orbitals (22 atoms, 4 k-points, spin-polarised, light settings): 2.3 min on 4 vCPUs (Intel Xeon).", "r²SCAN+rVV10 single point with independent-particle optics (22 atoms, 64 k-points, 32-point k-mesh for the optics, 233 bands, k·p interpolation between the k-points, spin-polarised): 2.4 min on 16 vCPUs (AMD EPYC).", "r²SCAN+rVV10 single point with independent-particle optics (22 atoms, 64 k-points, 1 k-point for the optics, 49 empty bands, spin-polarised): 60 s on 16 vCPUs (Intel Xeon).", "Together these used 2.1 vCPU-hours.", "Of these, the runs added for a hybrid functional (methods run: HSE06, PBEsol+U) used 71 vCPU-minutes.", "Of these, the runs added for an absorption spectrum (methods run: r²SCAN+rVV10) used 54 vCPU-minutes.", "A calculation may also rest on runs that weren't added for it."]}}